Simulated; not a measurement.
{"formula": "SbCl2F5", "space_group": "P-1", "property": "effective masses", "method": {"name": "r²SCAN+rVV10 without spin–orbit coupling or phonons, as the bare bands' conductivity masses, averaged over each edge's carriers at 300 K", "program": "The DFT code and BoltzTraP2 26.3.1", "known_error": "We have no test on bands as narrow as its holes', whose masses depend strongly on the functional, and whose real carriers often hop as small polarons, while in our tests the electrons' masses of 12 semiconductors were 8% off HSE06's."}, "notes": ["A carrier's mass is the harmonic mean over directions.", "The distance to the next band is the least at one k-point, among the states within 0.1 eV of the edge.", "A density-of-states mass gives the effective density of states at 300 K, and can lie under the conductivity mass where a band isn't parabolic.", "Values are capped at 50 mₑ. A heavier mass is only rough, and the interpolation's noise can make it far too light.", "Coordinates of k are in the reciprocal axes of the conventional cell.", "The remaining notes are on the crystal's structure and ground state.", "The gap of a halide in r²SCAN+rVV10 is typically 25 to 35% too narrow, by our tests."], "structure": {"cell": {"a": 4.041, "b": 6.315, "c": 6.211, "alpha": 99.54, "beta": 89.97, "gamma": 85.64}, "sites": [["Sb", "1a", 0, 0, 0], ["Cl", "2i", 0.3997, 0.5339, 0.3619], ["F", "1d", 0.5, 0, 0], ["F", "2i", 0.0347, 0.7114, 0.0296], ["F", "2i", 0.0099, 0.9233, 0.6992]], "relaxed_in": "r²SCAN+rVV10", "starting_structure": "a calculated one from the Alexandria database"}, "values": {"electron_mass_mₑ": 1.5, "electron_masses_by_direction_mₑ": {"at 14° from a": 0.92, "at 12° from the normal to the ac plane": 1.4, "at 8° from c": 6.5}, "electron_density_of_states_mass_mₑ": 2.3, "effective_density_of_conduction_states_at_300_K_per_cm3": 8.8e+19, "conduction_bottom_at": "Γ", "distance_to_the_next_conduction_band_eV": 1.43, "hole_mass_mₑ": 35, "hole_masses_by_direction_mₑ": {"at 26° from [10−1]": 21, "at 2° from [101]": 28, "normal to the ac plane": "over 50"}, "hole_density_of_states_mass_mₑ": 27, "effective_density_of_valence_states_at_300_K_per_cm3": 3.4e+21, "valence_top_at": "near k = (0.2, −0.33, 0.54)", "distance_to_the_next_valence_band_eV": 0.02}, "ground_state": {"method": "r²SCAN+rVV10", "program": "dft", "energy_above_hull_meV_per_atom": 40, "magnetic_order": "none"}, "notes_on_the_results": {"notes": ["Holes, whose edge lies at a point near k = (0.2, −0.33, 0.54): 20.9 mₑ at 26° from [10−1], 27.9 at 2° from [101] and 570 normal to the ac plane, with a harmonic mean of 35.1. Their density-of-states mass, with all bands and valleys, is 26.6 mₑ. At the edge's own wavevector, the next band lies 0.12 eV lower. Among the states within 0.1 eV of the edge, that vertical distance falls to about 0.02 eV."]}, "run_times": {"this_property": ["r²SCAN+rVV10 single point with band energies, 5 runs (8 atoms, 60 k-points): from 3 s (bands at 176 k-points) to 10 s (bands at 268 k-points) on 16 vCPUs, summing to 32 s.", "r²SCAN+rVV10 single point with band energies (8 atoms, 60 k-points, bands at 1 k-point): 11 s on 4 vCPUs (Intel Xeon).", "BoltzTraP2, band interpolation and Boltzmann transport (8 atoms, 3 bands, 709 irreducible k-points): 11 s on 4 vCPUs (Intel Xeon).", "Together these used 10 vCPU-minutes."]}}